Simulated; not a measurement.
{"formula": "Y4Ni2AlGe4", "space_group": "C2/m", "property": "electric field gradients and quadrupole couplings", "method": {"name": "r²SCAN", "program": "our DFT code", "known_error": "In our tests on 74 crystals, 83 quadrupole couplings of various elements lay typically 10% from the measured ones, and within 25% four times in five, though small ones can be far off."}, "notes": ["The gradients are for atoms at rest. Vzz is the tensor's principal value of largest size. A coupling is the size of eQVzz/h, for the isotope's tabulated quadrupole moment Q (Stone, IAEA, INDC(NDS)-0833, 2021). A site's number counts its element's sites in the structure's order.", "The gradient at Ni is less sure than the known error says. In our repeats of gradients over 0.3 × 10²¹ V/m² that passed our other checks, our DFT code's and VASP's sizes differed by over a quarter at 17 of 48 sites of Ni and 12 of 44 of Ir, against 4% of all others."], "caution": "Some of these results are doubtful; see the notes after them.", "structure": {"cell": {"a": 15.248, "b": 4.237, "c": 6.931, "beta": 108.41}, "sites": [["Y", "4i", 0.3467, 0, 0.0601], ["Y", "4i", 0.4079, 0, 0.6091], ["Ni", "4i", 0.2157, 0, 0.6506], ["Al", "2a", 0, 0, 0], ["Ge", "4i", 0.0627, 0, 0.6691], ["Ge", "4i", 0.2032, 0, 0.2739]], "relaxed_in": "r²SCAN", "starting_structure": "a calculated one from the Open Quantum Materials Database"}, "values": {"sites": {"Y1": {"Vzz_1e21_V_per_m2": -5.62, "asymmetry": 0.66}, "Y2": {"Vzz_1e21_V_per_m2": 3.93, "asymmetry": 0.54}, "Ni": {"Vzz_1e21_V_per_m2": -2.31, "asymmetry": 0.42, "isotope": "61Ni", "quadrupole_coupling_size_MHz": 9.03, "highest_NQR_line_MHz": 4.65}, "Al": {"Vzz_1e21_V_per_m2": -1.57, "asymmetry": 0.62, "Vzz_axis": "along b", "isotope": "27Al", "quadrupole_coupling_size_MHz": 5.58, "highest_NQR_line_MHz": 1.57}, "Ge1": {"Vzz_1e21_V_per_m2": -8.34, "asymmetry": 0.85, "isotope": "73Ge", "quadrupole_coupling_size_MHz": 39.5, "highest_NQR_line_MHz": 6.18}, "Ge2": {"Vzz_1e21_V_per_m2": 9.41, "asymmetry": 0.15, "isotope": "73Ge", "quadrupole_coupling_size_MHz": 44.6, "highest_NQR_line_MHz": 7.42}}}, "ground_state": {"method": "r²SCAN", "program": "our DFT code", "energy_above_hull_meV_per_atom": 45, "magnetic_order": "none"}, "notes_on_the_results": {"notes": ["By Löwdin's projections, Al's p orbital along the axis of Vzz holds 0.89 electrons, and the two across it 0.66 each on average. These counts move charge from anions to cations, so they compare only between sites with like neighbours, and to about 0.03 electron. In our tests such counts followed large changes of a gradient, but not always those of about 10%.", "At Y1, Y2, Ni, Ge1 and Ge2, a coarser mesh of k-points may change the gradient by up to a quarter, or by 0.04 × 10²¹ V/m² where it is small.", "Where the asymmetry is near 1, Vzz's sign and axis say little."]}, "run_times": {"this_property": ["Our DFT code, r²SCAN single point with electric field gradients, 2 runs (11 atoms): 13 s (432 k-points) and 24 s (972 k-points) on 16 vCPUs (AMD EPYC).", "Our DFT code, r²SCAN single point (11 atoms, 432 k-points): 22 s on 16 vCPUs (AMD EPYC).", "Together these used 16 vCPU-minutes."]}}